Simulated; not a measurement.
{"formula": "La5In4", "space_group": "C2/m", "property": "orbital make-up of the electronic states", "method": {"name": "r²SCAN, with Löwdin's projections of the states", "program": "our DFT code", "known_error": "In our tests on 61 crystals, our DFT code and VASP agreed within 0.05 eV on a centre and 1 point on a share nine times in ten, but another choice of orbitals often changes a share by 10 to 60% of itself, and typically moves a centre by 0.1 eV, or by 0.3 for an early metal's d and 0.7 for a metal's p."}, "notes": ["Our DFT code projects the states on free atoms' orbitals, made orthogonal by Löwdin's method, and our own script averages over energy, so counts and shares are approximate.", "A shell's centre is the mean energy of the middle 80% of its filled states, over all its element's atoms, and its marks are the means around their 10% and 90% points. Its count includes its share of the bonds, so a formally empty shell has one too.", "Energies are from the Fermi level, and states are counted down to −12 eV, or −17 for La 5d, In 5s and In 5p. A shell may have gaps between its marks, so its centre is a mean and needn't be a level. Weight in a distant band can pull a mark far out, and the centre too.", "Densities of states are of both spins, and are converged to about 5%, except beside narrow peaks and in dips. Those at the Fermi level are averaged over about 0.1 eV, so beside a steep edge they take in its tail.", "The rest of the states lies in shells that aren't named, such as most elements' outer s, or in no orbital, as between the atoms. Most metals' empty p shells aren't projected on, so their neighbours' counts and shares take in part of that weight.", "The d shell of La is wide enough to take in part of the neighbours' states, so its weight in the filled states and at the Fermi level can be too high.", "The f shell of La is empty in the free atom, so its count is mixed in from other states, and its weight in the filled states and at the Fermi level depends much on the projection.", "These states are calculated without spin–orbit coupling, which would split In 5p."], "caution": "The crystal's structure or ground state is in some doubt; see the notes after the results.", "structure": {"cell": {"a": 11.773, "b": 5.007, "c": 11.255, "beta": 114.2}, "sites": [["La", "2a", 0, 0, 0], ["La", "4i", 0.0919, 0, 0.3907], ["La", "4i", 0.2502, 0, 0.8232], ["In", "4i", 0.3765, 0, 0.3877], ["In", "4i", 0.4401, 0, 0.1593]], "relaxed_in": "r²SCAN", "starting_structure": "a calculated one from the Alexandria database"}, "values": {"filled_shells": {"La 5d": {"electrons_per_atom": 2.0, "centre_eV": -1.22, "lower_mark_eV": -4.5, "upper_mark_eV": -0.2}, "La 4f": {"electrons_per_atom": 0.1, "centre_eV": -0.76, "lower_mark_eV": -2.9, "upper_mark_eV": -0.2}, "In 5s": {"electrons_per_atom": 1.2, "centre_eV": -5.2, "lower_mark_eV": -6.6, "upper_mark_eV": -3.1}, "In 5p": {"electrons_per_atom": 2.2, "centre_eV": -1.25, "lower_mark_eV": -3.8, "upper_mark_eV": -0.3}}, "states_at_the_fermi_level_per_eV_per_atom": 0.66, "mean_states_per_eV_per_atom_in_ranges_from_the_fermi_level": {"−1.5 to 0 eV": 1.09, "−0.3 to 0 eV": 0.9, "0 to 0.3 eV": 0.77, "0 to 1.5 eV": 1.02}, "shares_at_the_fermi_level_percent": {"La 5d": 62, "In 5p": 26, "La 4f": 5, "In 5s": 1, "the rest": 6}, "states_at_the_fermi_level_per_eV_per_atom_of_its_element": {"La 5d": 0.73, "La 4f": 0.063, "In 5s": 0.016, "In 5p": 0.39}}, "ground_state": {"method": "r²SCAN", "program": "our DFT code", "energy_above_hull_meV_per_atom": 34, "magnetic_order": "ferromagnetic"}, "notes_on_the_results": {"notes": ["Within 1.5 eV of the Fermi level the density of states, per eV and atom and averaged over about 0.1 eV, is highest (1.99) at the upper end of that range. Within 1.5 eV of the Fermi level it is lowest (0.61) at +0.05 eV.", "The remaining notes are on the crystal's structure and ground state.", "DFT often gives a metal weak moments that the real one lacks, so this one's may not be real."]}, "run_times": {"this_property": ["Our DFT code, r²SCAN single point with density of states (9 atoms, 8×8×8 k-mesh, 15×15×15 k-mesh for the density of states, spin-polarised): 5.1 min on 16 vCPUs (AMD EPYC)."]}}